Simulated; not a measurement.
{"formula": "SrMgPt2Ge2", "space_group": "P-3m1", "property": "Bader charges", "method": {"name": "r²SCAN, with Bader's analysis of the density", "program": "our DFT code", "known_error": "In our tests on over 100 crystals, our DFT code's and VASP's mean charges of an element differed by 0.01 e in the median, and by about 0.3 e at most, in perchlorates, where our DFT code's match a calculation with all the electrons."}, "notes": ["A Bader charge is not an oxidation state: in a salt it's usually smaller, and in an alloy it also counts how the atoms share the space.", "Our own script averages the atoms' charges, and gives any maximum of the density on a bond between two like atoms of a non-metal or metalloid to those atoms.", "Electrons between the atoms, as in an electride, count as an atom's unless the density has a maximum there.", "The values leave out spin–orbit coupling."], "values": {"mean_charges_e": {"Sr": 1.45, "Mg": 1.64, "Pt": -1.49, "Ge": -0.06}, "mean_basin_volumes_Å3": {"Sr": 19.2, "Mg": 5.5, "Pt": 27.9, "Ge": 19.9}}, "structure": {"cell": {"a": 4.345, "c": 7.362}, "sites": [["Sr", "1a", 0, 0, 0], ["Mg", "1b", 0, 0, 0.5], ["Pt", "2d", "1/3", "2/3", 0.3206], ["Ge", "2d", "1/3", "2/3", 0.6975]], "relaxed_in": "r²SCAN", "starting_structure": "a calculated one from the Alexandria database"}, "ground_state": {"method": "r²SCAN", "program": "our DFT code", "energy_above_hull_meV_per_atom": 0, "magnetic_order": "none"}, "run_times": {"this_property": ["Our DFT code, r²SCAN single point with Bader charges (6 atoms, 972 k-points): 20 s on 4 vCPUs (AMD EPYC)."]}}